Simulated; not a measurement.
{"formula": "Sr2SnSe4", "space_group": "Ama2", "property": "relaxed structure and formation energy", "method": {"name": "r²SCAN+rVV10", "program": "dft"}, "notes": ["A learned potential took the relaxation's first steps, and DFT finished it. No distortion of lower symmetry was looked for, except any that an order of spins or orbitals brings, so the crystal may be unstable against one.", "The values with spin–orbit coupling rest on a further run, with no atom moved. All the others leave it out.", "The hull is built from a list of measured and predicted phases of these elements, in the same method. Most of those were relaxed by a learned potential and then loosely by DFT, which in a few left the potential's cell as it was.", "A label such as Sr1 counts that element's sites, in the structure's order.", "The formation energy is relative to fcc Sr (ferromagnetic in r²SCAN+rVV10, unlike the real metal; the moments lower that metal by about 8 meV per Sr atom), grey Sn and trigonal Se.", "The gap in r²SCAN+rVV10 is typically 20 to 30% too narrow, by our tests."], "caution": "Some of these results are doubtful; see the notes after them.", "values": {"formation_energy_eV_per_atom": -1.541, "energy_above_hull_meV_per_atom": 13, "cohesive_energy_eV_per_atom": 4.14, "band_gap_eV": 2.43, "gap_is_direct": false, "least_direct_gap_eV": 2.44, "density_g_per_cm3": 4.81, "volume_Å3_per_atom": 30.11, "magnetic_order": "none", "formation_energy_with_spin_orbit_eV_per_atom": -1.539, "band_gap_with_spin_orbit_eV": 2.34, "least_direct_gap_with_spin_orbit_eV": 2.34, "dimensions_of_bonding": 3, "is_polar": true, "nearest_neighbours_Å": {"Sn–Se": 2.52, "Sr–Se": 3.0}, "neighbours": {"Sr1": "8 Se at 3.07 to 3.52 Å [SrSe₈ triangular dodecahedron]", "Sr2": "7 Se at 3.00 to 3.54 Å [1 more Se at 4.11 Å]", "Sn": "4 Se (1 at 2.52, 2 at 2.53 and 1 at 2.56 Å) [SnSe₄ tetrahedron, angles 106 to 115°]", "Se1": "1 Sn at 2.56 Å and 3 Sr (1 at 3.00 and 2 at 3.07 Å)", "Se2": "1 Sn at 2.52 Å and 4 Sr (1 at 3.20, 2 at 3.21 and 1 at 3.35 Å)", "Se3": "1 Sn at 2.53 Å and 4 Sr at 3.14 to 3.54 Å"}, "shortest_distances_of_other_pairs_Å": {"Sr–Sn": 3.76}, "lowest_mixture_of_other_formulas": [{"formula": "SrSe", "space_group": "Fm-3m", "share_of_atoms": 0.571, "formation_energy_eV_per_atom": -2.388, "structure_is_from": "the Materials Project"}, {"formula": "SnSe2", "space_group": "P-3m1", "share_of_atoms": 0.429, "formation_energy_eV_per_atom": -0.443, "structure_is_from": "the Materials Project"}], "energy_above_that_mixture_meV_per_atom": 13}, "structure": {"cell": {"a": 10.462, "b": 10.672, "c": 7.55}, "sites": [["Sr", "4a", 0, 0, 0], ["Sr", "4b", 0.25, 0.1947, 0.4573], ["Sn", "4b", 0.25, 0.2762, 0.9722], ["Se", "4b", 0.25, 0.0655, 0.8095], ["Se", "4b", 0.25, 0.441, 0.7324], ["Se", "8c", 0.052, 0.2753, 0.1654]], "relaxed_in": "r²SCAN+rVV10", "before_relaxation": {"source": "a calculated one, made by putting other elements into a structure from the Materials Project or the Crystallography Open Database and relaxing it with the learned potential PET-OMat", "space_group": "Ama2", "cell": {"a": 10.62, "b": 10.927, "c": 7.637}, "sites": [["Sr", "4a", 0, 0, 0], ["Sr", "4b", 0.25, 0.19, 0.4547], ["Sn", "4b", 0.25, 0.275, 0.9698], ["Se", "4b", 0.25, 0.0655, 0.8096], ["Se", "4b", 0.25, 0.4366, 0.7257], ["Se", "8c", 0.054, 0.271, 0.1662]]}}, "notes_on_the_results": {"notes": ["Through its 8 Se, Sr1 shares faces with 2 Sr, edges with 6 Sr and 2 Sn, and corners with 4 Sr and 4 Sn. Through its 7 Se, Sr2 shares faces with 2 Sr, edges with 4 Sr and 2 Sn, and corners with 6 Sr and 3 Sn. Through its 4 Se, Sn shares edges with 4 Sr, and corners with 7 Sr.", "Learned potentials relaxed some other structures of this formula and put them higher, and DFT didn't calculate them, so one may still be lower. The nearest is in space group P2_1/c, and is estimated to lie about 25 meV per atom higher.", "The relaxed crystal is itself among the listed phases, one built by analogy with a form of Sr₂GeSe₄.", "No moments survive from a start with parallel spins.", "The band gap is indirect, from a point near k = (0.33, 0, 0) to Γ. At their nearest, the two edges' k-points lie 0.20 Å⁻¹ apart. The least direct gap lies at Γ. Here k is in the reciprocal axes of the conventional cell."], "on_the_method": {"known_error": "On compounds with a large volume per atom in our tests, it missed measured formation enthalpies by 0.06 eV per atom and volumes by 1.7% on average. Its competing phases and elements may have used any of our builds. Put on one zero, their energies agreed within 0.13 meV per atom in nine of ten, but about one magnetic run in fifty ended in another state."}}, "run_times": {"relaxation_and_ground_state": ["The learned potential PET-MAD, first guess at the structure, which DFT may not use (14 atoms): 16 s on 4 vCPUs (Intel Xeon).", "r²SCAN+rVV10 single point, 3 runs (14 atoms): from 24 s (96 k-points) to 41 s (32 k-points, spin-polarised) on 4 vCPUs (Intel Xeon), summing to 90 s.", "r²SCAN+rVV10 relaxation (14 atoms, 32 k-points, 5 steps): 37 s on 4 vCPUs (Intel Xeon 6975P-C).", "r²SCAN+rVV10 single point with band energies, 2 runs (14 atoms, 32 k-points): 28 s (bands at 15 k-points) and 39 s (bands at 55 k-points) on 4 vCPUs.", "r²SCAN+rVV10+SOC single point with band energies (14 atoms, 18 k-points, bands at 10 k-points): 2.1 min on 4 vCPUs (Intel Xeon Platinum 8488C).", "Together these used 22 vCPU-minutes."]}}